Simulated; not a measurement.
{"formula": "Y2O2(CN2)", "space_group": "P-3m1", "property": "Seebeck coefficient against doping and temperature", "of": {"carriers": "holes"}, "method": {"name": "Boltzmann equation at a constant relaxation time, on r²SCAN's bands with spin–orbit coupling", "program": "The DFT code and BoltzTraP2 26.3.1", "known_error": "In our only tests with gaps over 1 eV in r²SCAN, on three oxides and TiCoSb, whose gaps reach 2.2 eV, it fell short of all 14 measured coefficients, typically by a third. Our checks add no k-points between the lines that a note describes, so a value can occasionally be off by several times what they show, above all where many bands cross near an edge, as in a supercell."}, "notes": ["Each mass is that of one parabolic band with as many holes and the same conductivity or Seebeck coefficient.", "The values without an axis are for grains of all orientations side by side.", "While one sign of carrier conducts, the coefficient depends on how the relaxation time changes with energy, and not on its length. The second set of values has scattering in proportion to the density of states, which in doped crystals missed measurements by more, nearly always falling short, and sometimes had the wrong sign.", "Doping only moves the Fermi level in the static crystal's bands, which is crude at 10²¹ per cm³. Phonon drag and polarons are left out, and whether the crystal can be so doped or so heated isn't calculated.", "The remaining notes are on the crystal's structure and ground state.", "The gap in r²SCAN is typically 20 to 30% too narrow, by our tests."], "caution": "Some of these results are doubtful; see the notes after them.", "values": {"net_doping_per_cm3": [1e+18, 1e+19, 1e+20, 1e+21], "seebeck_coefficient_microvolt_per_K": {"300 K": [749, 550, 352, 154], "600 K": [809, 611, 412, 214], "900 K": [845, 646, 448, 250]}, "seebeck_coefficient_with_scattering_by_density_of_states_microvolt_per_K": {"300 K": [732, 534, 335, 139], "600 K": [787, 589, 390, 191], "900 K": [817, 618, 420, 221]}, "seebeck_coefficient_by_axis_microvolt_per_K": {"a": {"300 K": [746, 547, 349, 149], "600 K": [798, 600, 401, 201], "900 K": [827, 629, 430, 231]}, "c": {"300 K": [755, 557, 359, 166], "600 K": [833, 635, 437, 240], "900 K": [875, 677, 478, 280]}}, "conductivity_over_relaxation_time_1e18_per_ohm_m_s": {"300 K": [0.0079, 0.079, 0.8, 8.8], "600 K": [0.0087, 0.087, 0.88, 9.0], "900 K": [0.0086, 0.086, 0.86, 8.6]}, "conductivity_over_relaxation_time_by_axis_1e18_per_ohm_m_s": {"a": {"300 K": [0.0085, 0.085, 0.86, 9.3], "600 K": [0.0089, 0.089, 0.89, 8.9], "900 K": [0.0082, 0.082, 0.82, 8.0]}, "c": {"300 K": [0.0068, 0.068, 0.69, 7.7], "600 K": [0.0085, 0.085, 0.85, 9.1], "900 K": [0.0095, 0.095, 0.96, 9.9]}}, "fermi_level_below_the_valence_band_top_eV": {"300 K": [-0.16, -0.1, -0.04, 0.04], "600 K": [-0.37, -0.25, -0.13, 0.01], "900 K": [-0.59, -0.41, -0.23, -0.04]}, "conductivity_mass_in_electron_masses": {"300 K": [3.6, 3.5, 3.5, 3.2], "600 K": [3.2, 3.2, 3.2, 3.1], "900 K": [3.3, 3.3, 3.3, 3.3]}, "seebeck_mass_in_electron_masses": {"300 K": [7.2, 7.2, 7.1, 6.3], "600 K": [5.8, 5.8, 5.7, 5.4], "900 K": [5.1, 5.1, 5.0, 4.9]}, "highest_power_factor_over_relaxation_time_1e10_W_per_m_K2_s": {"300 K": 21, "600 K": 41, "900 K": 54}, "doping_at_that_power_factor_per_cm3": {"300 K": 1e+21, "600 K": 1e+21, "900 K": 1e+21}, "seebeck_coefficient_at_that_power_factor_microvolt_per_K": {"300 K": 157, "600 K": 214, "900 K": 250}, "gap_of_these_bands_eV": 4.37}, "structure": {"cell": {"a": 3.708, "c": 8.18}, "sites": [["Y", "2d", "1/3", "2/3", 0.3226], ["C", "1a", 0, 0, 0], ["O", "2d", "1/3", "2/3", 0.6033], ["N", "2c", 0, 0, 0.15]], "relaxed_in": "r²SCAN", "starting_structure": "a calculated one from the Materials Project"}, "ground_state": {"method": "r²SCAN", "program": "dft", "energy_above_hull_meV_per_atom": 0, "magnetic_order": "none"}, "notes_on_the_results": {"notes": ["The bands have a gap of 4.37 eV, against a gap of 4.37 eV without spin–orbit coupling.", "Within 0.3 eV of their top, the valence bands have maxima at Γ (one valley) and at Γ (one valley, 0.03 eV lower).", "The sums count the calculated bands' states within 1.2 eV of the band edges, with BoltzTraP2's limit on the Fermi function's argument (fd._FD_XMAX) set to 60. For the second set, our script finds the mean squared velocity at each energy in bins of 0.005 meV, on up to eight randomly shifted k-meshes.", "BoltzTraP2 interpolated the bands from 819 k-points that symmetry leaves distinct, and misses further points near the edges by about 1 meV. The crystal's lattice planes lie up to 8.2 Å apart, so each k-point near a band edge was put on a line of 16 across the zone, at right angles to those planes. As a check, the sums were repeated with lines of half as many, and with a Fourier series that is smoother from one line to the next, each time with other random shifts. That changes the given tables of Seebeck coefficients and conductivities by 2% or less, with a coefficient's size taken as at least 86 μV/K and at most 500.", "The highest power factor is sought among the dopings of 10¹⁷ to 10²¹ per cm³ that give the coefficient the carriers' own sign, and leave the Fermi level within 0.5 eV of the gap. At 600 and 900 K it is still rising at one of those limits."]}, "run_times": {"this_property": ["r²SCAN+SOC single point with band energies, 2 runs (7 atoms, 108 k-points): 7 s (bands at 54 k-points) and 10 s (bands at 103 k-points) on 16 vCPUs (AMD EPYC).", "r²SCAN+SOC single point with band energies, 3 runs (7 atoms, 108 k-points): from 31 s to 68 s (both of those: bands at 231 k-points) on 4 vCPUs (Intel Xeon), summing to 2.7 min.", "BoltzTraP2, band interpolation and Boltzmann transport, 3 runs (7 atoms, 6 bands): from 25 s (415 irreducible k-points) to 33 s (819 irreducible k-points) on 4 vCPUs (Intel Xeon), summing to 86 s.", "BoltzTraP2, band interpolation and search for valleys (7 atoms, 6 bands, 133 irreducible k-points): 3 s on 4 vCPUs (AMD EPYC).", "Together these used 21 vCPU-minutes."]}}